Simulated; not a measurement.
{"formula": "Y2Ge2O7", "space_group": "Fd-3m", "property": "lattice thermal conductivity", "of": {"temperature_K": 600}, "method": {"name": "the phonons' Boltzmann equation with three-phonon, four-phonon and isotope scattering, and wave-like tunnelling between branches, on forces from r²SCAN", "program": "The DFT code, phono3py 4.13 and FourPhonon 1.3, with our own scripts for the force constants", "known_error": "In our test of r²SCAN near 300 K on 7 crystals with such strongly damped phonons, it was typically a factor of 1.4 from the measured value, and mostly too low."}, "notes": ["The crystal is taken as perfectly ordered, and any mixing of its elements on one kind of site, as in a solid solution, would usually lower the conductivity, and greatly if their masses differ widely.", "The conductivity is a mean over directions, for the perfect lattice as it is at 0 K, whether or not that survives to this temperature.", "The force constants were fitted to the forces in 32 randomly displaced supercells, with Born charges found by perturbation theory with r²SCAN.", "The strongest bonds set the cubic forces' share, which says little of a loosely held atom.", "The carriers' medians are weighted by the heat that each mode carries, and that of the free path needn't be the product of the other two. These medians follow whichever modes still carry the heat, so more scattering can raise them.", "Branches are counted from the lowest at each wavevector.", "The phonons' mesh has 343 wavevectors, and a listed mode's share of the heat is that of all its equivalent wavevectors together. The modes nearest Γ also stand for the longer waves that the mesh misses, so their shares, and those of the lowest frequencies, depend on the mesh.", "Tunnelling between branches is in the conductivity, and is left out of the shares of the heat and of the medians.", "The grains' walls are taken to scatter every phonon.", "Wavevectors q are in the reciprocal axes of the conventional cell.", "The remaining notes are on the crystal's structure and ground state.", "The gap in r²SCAN is typically 20 to 30% too narrow, by our tests."], "caution": "Some of these results are doubtful; see the notes after them.", "structure": {"origin_choice": 2, "cell": {"a": 9.915}, "sites": [["Y", "16c", 0, 0, 0], ["Ge", "16d", 0.5, 0.5, 0.5], ["O", "8a", 0.125, 0.125, 0.125], ["O", "48f", 0.4236, 0.125, 0.125]], "relaxed_in": "r²SCAN", "starting_structure": "a calculated one from the Materials Project"}, "values": {"conductivity_W_per_m_K": 4.0, "isotopically_pure_conductivity_W_per_m_K": 4.0, "conductivity_in_100_nm_grains_W_per_m_K": 3.0, "frequency_below_which_heat_is_carried_in_100_nm_grains_cm-1": {"50%": 88, "90%": 341}, "percent_of_heat_by_the_lowest_three_branches_in_100_nm_grains": 54, "lattice_thermal_diffusivity_mm2_per_s": 1.2, "isochoric_heat_capacity_MJ_per_m3_K": 3.44, "heat_carriers": {"median_free_path_nm": 23, "median_speed_km_per_s": 4.3, "median_lifetime_ps": 6.0, "percent_of_heat_capacity_that_carries_half_the_heat": 0.26}, "frequency_below_which_heat_is_carried_cm-1": {"50%": 73, "90%": 275}, "percent_of_heat_by_frequency_cm-1": {"0 to 50": 22, "50 to 100": 43, "100 to 150": 12, "150 to 200": 5, "200 to 250": 5, "250 to 300": 3, "300 to 350": 3, "350 to 400": 2, "over 400": 4}, "percent_of_heat_by_branch": {"1": 18, "2": 23, "3": 25, "4": 1, "5": 1, "6": 9, "7 to 66": 24}, "modes_that_carry_the_most_heat": [{"branch": 3, "at": "q = (2/7, 0, 0)", "equivalent_wavevectors": 6, "frequency_cm-1": 77, "speed_km_per_s": 7.7, "lifetime_ps": 15, "percent_of_heat": 14.2}, {"branch": 3, "at": "q = (1/7, 1/7, 1/7)", "equivalent_wavevectors": 8, "frequency_cm-1": 66, "speed_km_per_s": 7.7, "lifetime_ps": 7.1, "percent_of_heat": 9.6}, {"branch": 1, "at": "q = (1/7, 1/7, 1/7)", "equivalent_wavevectors": 8, "frequency_cm-1": 38, "speed_km_per_s": 4.4, "lifetime_ps": 21, "percent_of_heat": 9.2}, {"branch": 2, "at": "q = (1/7, 1/7, 1/7)", "equivalent_wavevectors": 8, "frequency_cm-1": 38, "speed_km_per_s": 4.4, "lifetime_ps": 21, "percent_of_heat": 9.2}, {"branch": 2, "at": "q = (2/7, 2/7, 0)", "equivalent_wavevectors": 12, "frequency_cm-1": 61, "speed_km_per_s": 3.9, "lifetime_ps": 11, "percent_of_heat": 4.6}, {"branch": 6, "at": "q = (3/7, 1/7, 1/7)", "equivalent_wavevectors": 24, "frequency_cm-1": 122, "speed_km_per_s": 6.8, "lifetime_ps": 2.0, "percent_of_heat": 4.5}, {"branch": 2, "at": "q = (3/7, 1/7, 1/7)", "equivalent_wavevectors": 24, "frequency_cm-1": 70, "speed_km_per_s": 3.9, "lifetime_ps": 4.3, "percent_of_heat": 3.1}, {"branch": 6, "at": "q = (2/7, 2/7, 0)", "equivalent_wavevectors": 12, "frequency_cm-1": 105, "speed_km_per_s": 7.0, "lifetime_ps": 2.1, "percent_of_heat": 2.8}], "heat_capacity_weighted_anharmonic_linewidth_percent_of_frequency": 4.9, "cubic_forces_at_classical_thermal_displacements_percent_of_harmonic": 17, "four_phonon_percent_of_heat_carrying_phonons_scattering": 12, "tunnelling_percent_of_conductivity": 21}, "ground_state": {"method": "r²SCAN", "program": "dft", "energy_above_hull_meV_per_atom": 0, "magnetic_order": "none"}, "notes_on_the_results": {"notes": ["The conductivity would be 12% higher without four-phonon scattering, and unchanged in the relaxation-time approximation.", "Our own correction for the longest sound waves, which phono3py's mesh samples poorly, gives 17% of the conductivity.", "Tunnelling isn't calculated again for the mean values without four-phonon scattering, with one isotope of each element and in grains, but is held at 0.83 W/(m K).", "By the fitted force constants, the lowest optical mode at Γ is 84 cm⁻¹, with 99% of its kinetic energy on Y; and the lowest mode of the waves that double the cell, at L, is 86 cm⁻¹, moving the atoms mostly across the wavevector, with 100% of its kinetic energy on Y.", "At 600 K its phonons are strongly damped. Heat then also shifts their frequencies, which is left out, and can change the value by a third or more.", "A separate calculation of its harmonic spectrum, by frozen waves, found no imaginary mode at its own wavevectors."]}, "run_times": {"this_property": ["Drawing of randomly displaced supercells: 1 s on 4 vCPUs (AMD EPYC).", "r²SCAN single point, 24 runs: from 8 s (110 atoms, 2 k-points) to 41 s (110 atoms, 2×2×2 k-mesh) on 16 vCPUs (AMD EPYC), summing to 5.9 min.", "r²SCAN single point, 12 runs: from 19 s (88 atoms, 2 k-points) to 26 s (66 atoms, 4 k-points) on 4 vCPUs (AMD EPYC), summing to 4.5 min.", "r²SCAN DFPT permittivity and Born charges with their ground state (22 atoms, 4×4×4 k-mesh, further k-points of its own for the field's response): 17 s on 4 vCPUs (AMD EPYC 9R45).", "phono3py and FourPhonon, phonon Boltzmann transport with three-phonon scattering and randomly sampled four-phonon processes, after a fit of force constants to given forces (22 atoms, 343 three-phonon q-points): 63 s on 16 vCPUs (Intel Xeon).", "Together these used 2.2 vCPU-hours."]}}